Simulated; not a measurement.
{"material": "amorphous Al₀.₉Hf₀.₁O₁.₁₃N₀.₂₈ on GaN", "family": "amorphous insulators on GaN and silicon carbide", "design": {"channel": "GaN", "host": "Al", "guest": "Hf", "share": 0.1, "nitrogen": 0.2}, "what": "one cell of amorphous Al₀.₉Hf₀.₁O₁.₁₃N₀.₂₈", "formula": "Al46Hf5N14O58", "method": "Quenched from the melt with the learned potential PET-MAD, which also gave the vibrations, and relaxed with its cell in r²SCAN (our DFT code). The gap with vibrations is from one snapshot, so its difference from the gap at rest is noisy. A gap is at Γ. It passes over one filled level for every 20 anions, and up to as many empty ones that are spread over fewer than ten atoms. Our DFT code is version 0.2.0, and VASP is version 6.6.1, in our patched build r10. PET-MAD gives forces in two ways, as the gradient of its energy and by a quicker direct prediction, which needn't agree with it. This cell was quenched with the gradient, and the glasses in the method's own check against measurements with the direct forces. The optical permittivity is from r²SCAN in VASP.", "check_against_measurements": {"summary": "Barriers for holes were compared with 18 photoemission values from three groups, mostly of simple oxides on GaN. A change of insulator within one group's values was 0.63 eV off, against 1.03 eV for predicting no change, but among the metal oxides alone it was hardly better than predicting no change. Barriers for electrons failed the same check (1.6 eV off, no better than no change), and oxynitrides, the interface's own dipole and the other properties are unchecked.", "properties": {"barrier for holes": {"bar": "missed, with an error in a change of 0.63 eV, where 0.5 was allowed and predicting no change gives 1.03", "least_change_taken_as_resolved": "0.65 eV"}}, "failed": {"barrier for electrons": "an error in a change of 1.63 eV, against a bar of 0.50 and 1.60 for predicting no change"}}, "known_limit": "Against 12 measured cases on GaN and SiC, ten of this method's conduction edges were within about 0.8 eV, as often high as low. MgO's was about 3 eV too low, and that of an oxide of Al and Ti 1.5 eV too high. So a change in the barrier for electrons between insulators was no better than predicting none.", "caveats": ["By our own rule, a cell is partly crystallised if its cations' strongest Bragg peak is over half a perfect crystal's. Glassy ones have 0.15 to 0.4 of it, and some lie between.", "The hybrid's gaps of these glasses can miss those of real films by about 2 eV either way. Silica's is 9.9 eV against a measured 8.9 (Afanas'ev and Stesmans, 2000), and MgO's barriers on GaN are 2.3 eV for holes and 0.1 for electrons, against a measured 1.2 and 2.8 (Supardan and colleagues, 2019)."], "quench_ps": 13.8, "partly_crystallised": false, "density_g_cm3": 3.876, "optical_permittivity_zz": 3.238, "gap_ev": {"r2scan": 3.829, "hse06": 4.713, "dielectric_dependent_pbe0": 5.962, "dielectric_dependent_pbe0_with_vibrations": 5.758}, "cations": {"Al": {"anions_around": 4.391, "median_bond_angstrom": 1.83}, "Hf": {"anions_around": 5.8, "median_bond_angstrom": 2.105}}, "largest_force_left_ev_angstrom": 0.024, "structure_from_learned_potential": {"lattice_angstrom": [[11.181, 0.0, 0.0], [0.0, 11.181, 0.0], [0.0, 0.0, 11.181]], "sites_fractional": [["Al", 0.3535, 0.6434, 0.8171], ["Al", 0.672, 0.457, 0.3671], ["O", 0.0298, 0.5465, 0.4892], ["Al", 0.4158, 0.4209, 0.6984], ["N", 0.5135, 0.4479, 0.3077], ["O", 0.7354, 0.1958, 0.6447], ["O", 0.8346, 0.6991, 0.5929], ["Al", 0.7531, 0.6928, 0.2579], ["Al", 0.8595, 0.4841, 0.8844], ["O", 0.1991, 0.6367, 0.8785], ["Al", 0.1077, 0.4579, 0.3774], ["O", 0.6751, 0.3825, 0.5103], ["Al", 0.3857, 0.1694, 0.8305], ["N", 0.1794, 0.7316, 0.1407], ["N", 0.8892, 0.335, 0.6044], ["N", 0.4249, 0.1374, 0.1478], ["Al", 0.0266, 0.4235, 0.6076], ["Al", 0.1455, 0.747, 0.9788], ["N", 0.654, 0.0426, 0.1565], ["Al", 0.4889, 0.273, 0.2582], ["O", 0.7019, 0.2187, 0.9522], ["O", 0.8597, 0.8036, 0.8172], ["O", 0.6745, 0.9703, 0.5263], ["O", 0.5044, 0.7416, 0.4674], ["Hf", 0.5138, 0.8595, 0.8123], ["Al", 0.6738, 0.5455, 0.0699], ["O", 0.8376, 0.0241, 0.9664], ["O", 0.8767, 0.3825, 0.0055], ["Al", 0.2807, 0.8687, 0.1412], ["O", 0.5707, 0.4487, 0.9966], ["O", 0.1337, 0.9388, 0.7552], ["Al", 0.802, 0.9534, 0.8271], ["Al", 0.8583, 0.1968, 0.9817], ["Hf", 0.8929, 0.3872, 0.1826], ["O", 0.5027, 0.9403, 0.3491], ["Al", 0.6178, 0.3394, 0.8811], ["O", 0.2517, 0.5223, 0.3493], ["O", 0.5332, 0.187, 0.3858], ["Al", 0.2635, 0.6209, 0.2205], ["Al", 0.8243, 0.7491, 0.967], ["O", 0.2218, 0.892, 0.9861], ["O", 0.6298, 0.2706, 0.1768], ["O", 0.7964, 0.3443, 0.3349], ["Al", 0.0296, 0.1201, 0.2053], ["O", 0.1527, 0.197, 0.1289], ["Al", 0.5438, 0.7685, 0.0455], ["O", 0.0134, 0.9649, 0.1829], ["Al", 0.1166, 0.2664, 0.8519], ["O", 0.2974, 0.7817, 0.51], ["O", 0.3617, 0.26, 0.7088], ["N", 0.343, 0.796, 0.7372], ["O", 0.6973, 0.6132, 0.3964], ["Hf", 0.9731, 0.7216, 0.4683], ["Al", 0.4059, 0.2215, 0.5603], ["O", 0.1184, 0.3456, 0.4886], ["Al", 0.1332, 0.1878, 0.4968], ["O", 0.0483, 0.1474, 0.6233], ["O", 0.3309, 0.2882, 0.3075], ["O", 0.0619, 0.7514, 0.6341], ["Al", 0.209, 0.8374, 0.6382], ["Al", 0.7414, 0.9418, 0.067], ["Al", 0.4191, 0.7228, 0.6033], ["O", 0.5635, 0.3678, 0.7301], ["Al", 0.1571, 0.36, 0.1094], ["O", 0.6525, 0.9876, 0.7783], ["Al", 0.2407, 0.9862, 0.8595], ["Al", 0.4878, 0.5943, 0.2344], ["O", 0.7519, 0.4034, 0.8099], ["O", 0.3988, 0.579, 0.6675], ["O", 0.9893, 0.7435, 0.0012], ["O", 0.9324, 0.9222, 0.5087], ["N", 0.6629, 0.8424, 0.9584], ["O", 0.7775, 0.5987, 0.9621], ["O", 0.7579, 0.8329, 0.3674], ["N", 0.9682, 0.5535, 0.7846], ["O", 0.0835, 0.8068, 0.357], ["N", 0.0643, 0.4305, 0.2222], ["O", 0.2905, 0.15, 0.4848], ["O", 0.8163, 0.8062, 0.1291], ["O", 0.1153, 0.3928, 0.9577], ["Hf", 0.0021, 0.7918, 0.1863], ["Al", 0.7142, 0.3644, 0.662], ["O", 0.403, 0.0112, 0.8304], ["Al", 0.2757, 0.132, 0.319], ["Al", 0.5809, 0.1728, 0.0559], ["Al", 0.9352, 0.7004, 0.7217], ["O", 0.9613, 0.2179, 0.851], ["O", 0.4892, 0.2365, 0.9294], ["Al", 0.3847, 0.8274, 0.3827], ["Al", 0.7961, 0.2731, 0.4772], ["O", 0.7891, 0.1236, 0.389], ["O", 0.463, 0.7103, 0.9203], ["O", 0.8876, 0.0284, 0.7166], ["O", 0.3125, 0.3454, 0.0691], ["O", 0.1556, 0.9551, 0.5392], ["O", 0.3734, 0.5576, 0.1201], ["O", 0.7625, 0.5151, 0.1965], ["O", 0.9122, 0.6744, 0.296], ["O", 0.1285, 0.3831, 0.7338], ["Al", 0.1135, 0.5052, 0.8416], ["Al", 0.6481, 0.0694, 0.6517], ["O", 0.3823, 0.7066, 0.2809], ["N", 0.6075, 0.67, 0.1571], ["Al", 0.9089, 0.1917, 0.6964], ["N", 0.2813, 0.9522, 0.2888], ["Al", 0.7445, 0.1677, 0.2349], ["O", 0.4407, 0.8759, 0.1078], ["Al", 0.2967, 0.1868, 0.0552], ["Al", 0.0269, 0.9862, 0.6348], ["Al", 0.5504, 0.048, 0.4478], ["Al", 0.8073, 0.9707, 0.4335], ["N", 0.8894, 0.1966, 0.1525], ["N", 0.1046, 0.1163, 0.3521], ["O", 0.3676, 0.4779, 0.8549], ["O", 0.4015, 0.3798, 0.5357], ["O", 0.5043, 0.0977, 0.5937], ["Al", 0.1403, 0.9525, 0.3815], ["N", 0.2346, 0.1543, 0.9004], ["Al", 0.4075, 0.4531, 0.0047], ["O", 0.58, 0.7682, 0.6734], ["Al", 0.3703, 0.4211, 0.3896], ["Al", 0.4969, 0.9963, 0.1976], ["Hf", 0.6744, 0.7521, 0.5145]]}, "structure_after_r2scan": {"lattice_angstrom": [[11.258, 0.036, -0.129], [0.036, 10.97, -0.04], [-0.129, -0.04, 11.304]], "sites_fractional": [["Al", 0.3509, 0.6471, 0.8178], ["Al", 0.661, 0.4528, 0.3803], ["O", 0.0342, 0.543, 0.4921], ["Al", 0.4155, 0.4244, 0.7029], ["N", 0.5108, 0.445, 0.3096], ["O", 0.7383, 0.194, 0.6754], ["O", 0.8342, 0.7012, 0.5898], ["Al", 0.7498, 0.692, 0.2566], ["Al", 0.8611, 0.4843, 0.8839], ["O", 0.197, 0.6399, 0.876], ["Al", 0.1098, 0.4523, 0.3796], ["O", 0.6739, 0.3697, 0.5131], ["Al", 0.3831, 0.176, 0.8418], ["N", 0.1786, 0.7269, 0.1401], ["N", 0.8885, 0.3321, 0.6027], ["N", 0.4316, 0.1391, 0.1363], ["Al", 0.0277, 0.4173, 0.6073], ["Al", 0.1437, 0.7465, 0.9809], ["N", 0.6551, 0.0441, 0.1523], ["Al", 0.4944, 0.2705, 0.2476], ["O", 0.6984, 0.2176, 0.9463], ["O", 0.8574, 0.8018, 0.8192], ["O", 0.679, 0.9762, 0.5231], ["O", 0.5037, 0.7433, 0.467], ["Hf", 0.52, 0.8595, 0.8132], ["Al", 0.6755, 0.5529, 0.0639], ["O", 0.8382, 0.0229, 0.9634], ["O", 0.8775, 0.3794, 0.0045], ["Al", 0.2803, 0.8661, 0.1442], ["O", 0.5713, 0.4589, 0.9904], ["O", 0.143, 0.9461, 0.7493], ["Al", 0.8056, 0.9548, 0.8225], ["Al", 0.8547, 0.1997, 0.9826], ["Hf", 0.8885, 0.3895, 0.1814], ["O", 0.4949, 0.9506, 0.3481], ["Al", 0.6187, 0.346, 0.8787], ["O", 0.2537, 0.5104, 0.3456], ["O", 0.5866, 0.18, 0.3488], ["Al", 0.2651, 0.6147, 0.2196], ["Al", 0.8263, 0.7502, 0.9668], ["O", 0.2231, 0.8907, 0.9873], ["O", 0.6289, 0.2841, 0.1609], ["O", 0.7891, 0.3561, 0.3323], ["Al", 0.0235, 0.1229, 0.2111], ["O", 0.1447, 0.1936, 0.1274], ["Al", 0.5398, 0.7709, 0.0457], ["O", 0.0142, 0.9584, 0.2123], ["Al", 0.1135, 0.2615, 0.853], ["O", 0.3021, 0.7877, 0.5132], ["O", 0.3579, 0.2624, 0.7179], ["N", 0.3452, 0.8029, 0.7389], ["O", 0.6944, 0.61, 0.3949], ["Hf", 0.9784, 0.7204, 0.4716], ["Al", 0.393, 0.2212, 0.5752], ["O", 0.1198, 0.3401, 0.4918], ["Al", 0.1292, 0.1788, 0.5035], ["O", 0.0451, 0.1444, 0.6264], ["O", 0.3491, 0.2663, 0.3199], ["O", 0.0584, 0.7596, 0.6398], ["Al", 0.2134, 0.8437, 0.6358], ["Al", 0.7415, 0.9443, 0.0636], ["Al", 0.4234, 0.7271, 0.6052], ["O", 0.5627, 0.3696, 0.7286], ["Al", 0.1492, 0.3593, 0.1069], ["O", 0.6556, 0.982, 0.7714], ["Al", 0.2502, 0.9803, 0.8585], ["Al", 0.4883, 0.5941, 0.2329], ["O", 0.7517, 0.4069, 0.8087], ["O", 0.397, 0.5823, 0.6703], ["O", 0.9894, 0.7432, 0.0042], ["O", 0.9335, 0.9169, 0.4965], ["N", 0.6583, 0.8426, 0.9595], ["O", 0.7768, 0.6004, 0.9561], ["O", 0.7421, 0.8375, 0.3607], ["N", 0.9674, 0.5535, 0.785], ["O", 0.0931, 0.7877, 0.3584], ["N", 0.0604, 0.4293, 0.2235], ["O", 0.2862, 0.1419, 0.4973], ["O", 0.8189, 0.8076, 0.1262], ["O", 0.1121, 0.3934, 0.9563], ["Hf", 0.0008, 0.7817, 0.19], ["Al", 0.7149, 0.3581, 0.6645], ["O", 0.4123, 0.0169, 0.8365], ["Al", 0.2704, 0.122, 0.3347], ["Al", 0.5809, 0.1765, 0.0492], ["Al", 0.932, 0.701, 0.721], ["O", 0.9592, 0.2145, 0.8518], ["O", 0.4852, 0.2559, 0.9325], ["Al", 0.3814, 0.8306, 0.3833], ["Al", 0.8068, 0.2793, 0.4693], ["O", 0.8064, 0.1285, 0.3918], ["O", 0.4615, 0.7118, 0.9201], ["O", 0.8904, 0.0187, 0.7105], ["O", 0.3052, 0.3457, 0.0755], ["O", 0.1475, 0.9534, 0.5307], ["O", 0.3764, 0.5552, 0.119], ["O", 0.7779, 0.533, 0.1814], ["O", 0.9056, 0.6814, 0.3053], ["O", 0.1266, 0.3792, 0.7352], ["Al", 0.113, 0.505, 0.8402], ["Al", 0.649, 0.0722, 0.6507], ["O", 0.3803, 0.7043, 0.2832], ["N", 0.6052, 0.6722, 0.1579], ["Al", 0.9063, 0.1877, 0.698], ["N", 0.2736, 0.9504, 0.2907], ["Al", 0.7297, 0.1745, 0.2418], ["O", 0.4377, 0.8753, 0.1125], ["Al", 0.2905, 0.1828, 0.0616], ["Al", 0.0267, 0.979, 0.6321], ["Al", 0.562, 0.0572, 0.4381], ["Al", 0.8076, 0.9712, 0.4271], ["N", 0.8809, 0.1951, 0.1564], ["N", 0.1032, 0.1216, 0.3544], ["O", 0.3642, 0.4783, 0.8554], ["O", 0.3993, 0.3772, 0.5395], ["O", 0.5141, 0.1164, 0.5764], ["Al", 0.1243, 0.9475, 0.3709], ["N", 0.235, 0.1519, 0.9045], ["Al", 0.4082, 0.4448, 0.0031], ["O", 0.5792, 0.7678, 0.6706], ["Al", 0.3742, 0.4126, 0.3916], ["Al", 0.5022, 0.9994, 0.1942], ["Hf", 0.6734, 0.7549, 0.51]]}, "run_times": ["r²SCAN and HSE06 on the channel's crystal in our DFT code (4 atoms): 11 s on 16 vCPUs (Intel Xeon).", "melt and quench of the insulator on the channel with PET-MAD, 10 runs (306 atoms): 625 to 2,075 s each on 16 vCPUs (AMD EPYC, Intel Xeon).", "r²SCAN relaxation of the stack in our DFT code, 10 runs (396 atoms): 451 to 1,004 s each on 16 vCPUs (Intel Xeon).", "melt, quench and vibrations of the glass with PET-MAD, on its energy's gradient, 6 runs (123 atoms): 5,003 to 5,101 s each on 4 vCPUs (AMD EPYC).", "r²SCAN relaxation of the glass in our DFT code, 6 runs (123 atoms): 143 to 293 s each on 16 vCPUs (AMD EPYC).", "levels of the glass in our DFT code, once with HSE06 and twice with dielectric-dependent PBE0, 6 runs (123 atoms): 198 to 424 s each on 16 vCPUs (AMD EPYC, Intel Xeon)."]}